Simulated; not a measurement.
{"formula": "Ca5SeS4", "space_group": "C2/m", "property": "electronic permittivity and Born charges", "method": {"name": "HSE06 perturbation theory, with the ions held, on the structure from r²SCAN", "program": "dft", "known_error": "In our tests of HSE06 on 19 crystals without moments, the electronic permittivity was typically 2% from the measured one, and at worst 35% too low."}, "notes": ["The indices and the reflectance, at normal incidence, hold well below the gap and above the vibrations, and the polarisability is by Clausius and Mossotti's relation. A single permittivity is a mean over directions, and the single index and the reflectance follow from the mean electronic permittivity. The principal indices are listed lowest first, and the birefringence is their spread.", "Tensors have x along a and y in the plane of a and b, and a Born tensor is that of the atom at its site's listed position, with a row for each direction of the field. An element's sites are numbered in the structure's order.", "The structure's stability wasn't tested in HSE06.", "The remaining notes are on the crystal's structure and ground state.", "The gap in r²SCAN is typically 20 to 30% too narrow, by our tests."], "caution": "Some of these results are doubtful; see the notes after them.", "values": {"electronic_permittivity": 4.54, "refractive_index": 2.13, "principal_refractive_indices": [2.129, 2.132, 2.133], "birefringence": 0.004, "reflectance_below_the_gap": 0.131, "electronic_polarisability_Å3_per_formula_unit": 30.6, "electronic_permittivity_tensor": [[4.54, 0, -0.01], [0, 4.54, 0], [-0.01, 0, 4.54]], "born_charges_e": [{"site": "Ca1", "mean": 2.33, "tensor": [[2.32, 0, -0.01], [0, 2.32, 0], [-0.01, 0, 2.34]]}, {"site": "Ca2", "mean": 2.31, "tensor": [[2.3, 0, 0.03], [0, 2.3, 0], [0.03, 0, 2.35]]}, {"site": "Ca3", "mean": 2.3, "tensor": [[2.32, 0, -0.03], [0, 2.32, 0], [-0.03, 0, 2.26]]}, {"site": "Se", "mean": -2.19, "tensor": [[-2.2, 0, 0.01], [0, -2.2, 0], [0.02, 0, -2.17]]}, {"site": "S1", "mean": -2.34, "tensor": [[-2.36, 0, 0.01], [0, -2.35, 0], [0.01, 0, -2.33]]}, {"site": "S2", "mean": -2.34, "tensor": [[-2.32, 0, -0.01], [0, -2.33, 0], [-0.02, 0, -2.37]]}]}, "structure": {"cell": {"a": 13.471, "b": 4.06, "c": 9.952, "beta": 119.5}, "sites": [["Ca", "2a", 0, 0, 0], ["Ca", "4i", 0.2022, 0, 0.805], ["Ca", "4i", 0.3968, 0, 0.6038], ["Se", "2c", 0, 0, 0.5], ["S", "4i", 0.2004, 0, 0.298], ["S", "4i", 0.4006, 0, 0.0993]], "relaxed_in": "r²SCAN", "starting_structure": "a calculated one from the Alexandria database"}, "ground_state": {"method": "r²SCAN", "program": "dft", "energy_above_hull_meV_per_atom": 6, "magnetic_order": "none"}, "notes_on_the_results": {"notes": ["Those differ slightly, which adds to the error of any difference between the runs, and can by itself fail a check.", "The field's k-mesh was a little too coarse. So HSE06's response is corrected by two thirds of the change that r²SCAN shows from that mesh to a converged one, since HSE06's electronic permittivity changed by about that share in our tests. Uncorrected, the mean electronic permittivity is 4.48."]}, "run_times": {"this_property": ["HSE06 single point (10 atoms, 16 k-points): 8 s on 16 vCPUs (AMD EPYC).", "HSE06 DFPT permittivity and Born charges with their ground state (10 atoms, 16 k-points): 6.7 min on 16 vCPUs (AMD EPYC).", "r²SCAN DFPT permittivity and Born charges with their ground state (10 atoms, 16 k-points): 57 s on 4 vCPUs (AMD EPYC).", "r²SCAN DFPT permittivity and Born charges with their ground state (10 atoms, 48 k-points, further k-points of its own for the field's response): 15 s on 16 vCPUs (AMD EPYC).", "Together these used 2.0 vCPU-hours."]}}